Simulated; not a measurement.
{"material": "amorphous SiO₂/largely crystalline HfO₂ with an oxide layer of 75% P and 25% Ti", "family": "dipole layers between amorphous silica and largely crystalline hafnia", "design": {"dopant": "P", "codopant": "Ti", "share": 25}, "added_cations_1e14_per_cm2": {"P": 5.44, "Ti": 1.81}, "method": "Learned potentials made this structure. NEP89 quenched the two films, and PET-MAD relaxed them, and then, with every mass set to 25 u, melted the middle of the stack at 5000 K, held it at 3200 K for 4.5 ps, cooled it to 1400 K in 9 ps and then to 100 K, and relaxed it. r²SCAN at 500 eV (PAW, Γ point, dipole correction) then relaxed it for up to 12 steps, towards 0.12 eV/Å. Atoms tagged 0 stayed where the potentials put them, and those tagged 2 moved as one body. The undoped stacks' and crystalline oxides' values were calculated beforehand in the DFT code, with the same PAW files. A threshold shift is the vacuum step of a blank, which is the same stack with a layer of HfO₂, less this stack's. Each film's order is measured by the strongest Bragg peak of its outermost 12 cations, which is 1 in a perfect crystal. With only that many atoms, even a glass has a sizeable peak by chance. They are mostly atoms that are held during the melt, so either film can be less ordered nearer the layer. A cell counts only if a chain of bonds to oxygen joins the silica to the hafnia. By our own rule, a bond is within 1.25 times the sum of two covalent radii, or 3.1 Å for Ag, Cd, Hg, Tl, Pb, Bi and Po. This test wasn't applied to the blank's cells, or to those of the check against measurements. In trials with P alone, no chain of bonds joined the silica to the hafnia in 3 of 16 cells. The shift of such a cell is that of two separate faces with the oxide between them, and not of a bonded gate stack.", "check_against_measurements": "This method missed its check: for six elements, differences between mean shifts were 0.32 V off, where 0.25 was allowed and predicting no change gives 0.44. That supports a large change's direction, and not its size. The other quantities are unchecked. No measured shift was compared for P. Measured with Ti alone, in other stacks: about +0.25 V for 1 nm of its oxide (Maeng et al., Applied Physics Letters 96, 082905, 2010).", "limits": "There is no silicon channel, gate metal or fixed charge, and the layer was put at the interface by hand. The potentials have no explicit long-range electrostatics. PET-MAD's energies favour large dipoles more than r²SCAN's do, so it probably exaggerates differences between layers. The slab's free faces can set its gap. The melt's height is fixed by an assumed volume for each oxide, which the added thickness mostly repeats.", "zero_of_the_shifts": "The blank only adds HfO₂ to HfO₂, which should shift nothing, yet its vacuum step lies 0.26 ± 0.05 V from that of the stack with no layer, for an unknown cause. So the zero of these shifts is unsure by about that much, and those from the blank were mostly more negative than the measured ones.", "threshold_shift_of_all_cells_V": {"mean": -0.419, "standard_error": 0.09, "cells": 112, "mean_from_the_stack_with_no_layer": -0.178}, "r2SCAN": {"vacuum_step_hafnia_less_silica_eV": -0.94, "slab_gap_eV": 3.474, "highest_filled_state_shares": {"Si": 0.0, "O": 0.94, "Hf": 0.05, "Ti": 0.01, "P": 0.0}, "lowest_empty_state_shares": {"Si": 0.0, "O": 0.21, "Hf": 0.03, "Ti": 0.75, "P": 0.0}, "threshold_shift_V": -0.433, "largest_force_left_eV_per_angstrom": 0.076, "dopants": {"P": {"effective_coordination_number": 3.91, "oxygen_bond_angstrom": 1.54, "share_of_its_oxygens_on_Si": 0.14, "share_of_its_oxygens_on_Hf": 0.64}, "Ti": {"effective_coordination_number": 4.5, "oxygen_bond_angstrom": 1.89, "share_of_its_oxygens_on_Si": 0.2, "share_of_its_oxygens_on_Hf": 0.6}}, "strongest_Bragg_peak_of_the_outermost": {"Hf": 1.0, "Si": 0.8}, "fewest_bonds_to_cut_to_part_the_films": 6, "Si_O_Si_bridges": 45, "oxygens_on_one_Si": 6, "O_O_bonds": 0}, "structure_from_the_learned_potentials": {"cell_angstrom": [10.5, 10.5, 30.0], "elements": "Si Si Si O Si O Si O O O O Si Si Si Si O O Si O Si Si O O Si O Si O O Si O O Si O Si O Si Si O Si Si Si O O O O O O O O Si O O O O Si O O O O O O O O O O O O O O O O O O Hf Hf O O O O O O O O O Hf O O O O O O O O Hf O O O Hf O Hf O O Hf O Hf Hf Hf O O O Hf O O Hf Hf O O Hf O O Hf Hf O O O Hf Hf O O Hf Hf O Hf O O O O Hf Hf O O Hf O O O Ti Ti O P O P P O O O O O O O O O O P P O O O P O O O", "tags": "101111000111011101011101101001101000010001110000010101001001000001010111211112112111222122212111221211221122222222112222112121111211212112121221111111111111111111111111111", "positions_angstrom": [[3.19, 6.47, 13.184], [4.583, 10.281, 6.207], [4.594, 6.22, 10.564], [0.589, 0.714, 10.662], [9.372, 9.225, 13.523], [8.398, 3.894, 10.161], [7.96, 3.932, 8.593], [3.571, 0.845, 5.449], [2.392, 4.998, 7.711], [2.912, 9.518, 14.833], [5.769, 6.964, 9.726], [8.73, 6.213, 13.652], [2.43, 1.911, 5.966], [2.003, 0.973, 11.35], [4.437, 3.301, 10.383], [3.064, 0.942, 10.09], [4.439, 0.126, 7.81], [1.827, 3.939, 11.708], [9.932, 1.533, 7.466], [9.297, 4.917, 11.047], [9.777, 10.305, 10.732], [4.39, 6.685, 12.086], [4.771, 2.489, 8.988], [1.93, 9.222, 13.544], [5.194, 4.692, 10.548], [3.667, 1.329, 8.612], [3.207, 6.406, 9.763], [2.744, 3.464, 5.538], [8.448, 7.494, 6.764], [9.294, 7.647, 13.142], [1.109, 0.354, 19.364], [3.612, 7.319, 6.494], [2.43, 5.048, 12.758], [7.721, 10.218, 6.026], [0.664, 5.128, 5.846], [2.115, 6.365, 8.543], [6.062, 6.389, 8.233], [9.155, 10.143, 12.197], [2.249, 4.91, 6.086], [8.604, 1.15, 8.319], [9.87, 1.815, 5.862], [2.326, 10.279, 12.384], [9.045, 6.385, 10.367], [9.723, 7.358, 16.391], [9.361, 3.34, 5.524], [0.924, 1.578, 5.397], [7.606, 2.42, 8.134], [9.434, 7.773, 8.042], [8.337, 8.736, 5.724], [9.938, 7.406, 9.504], [4.711, 6.505, 7.373], [4.952, 2.386, 11.694], [7.852, 10.403, 7.638], [10.162, 8.819, 10.229], [9.651, 4.77, 6.268], [9.295, 4.494, 7.841], [0.752, 6.516, 9.308], [6.132, 10.405, 5.68], [3.072, 6.178, 5.438], [7.263, 6.49, 14.214], [4.128, 8.732, 5.908], [7.008, 7.414, 7.458], [8.808, 6.131, 5.934], [6.715, 4.896, 8.222], [2.352, 7.602, 7.504], [0.407, 9.476, 14.032], [8.712, 0.802, 5.282], [2.147, 7.717, 13.002], [2.51, 1.845, 7.593], [8.759, 0.675, 9.838], [8.667, 5.082, 12.51], [0.345, 4.388, 11.202], [8.599, 1.646, 24.644], [2.886, 6.768, 20.534], [8.281, 10.132, 20.4], [4.843, 0.006, 16.159], [4.173, 10.395, 19.2], [8.569, 3.396, 22.69], [1.789, 5.068, 20.722], [7.018, 8.664, 20.921], [0.914, 8.632, 24.718], [4.359, 8.66, 21.102], [9.624, 5.169, 21.051], [1.32, 2.947, 19.372], [4.723, 5.134, 23.174], [8.602, 8.638, 24.654], [8.566, 10.385, 22.698], [1.96, 1.617, 21.222], [5.843, 3.387, 22.878], [3.353, 1.638, 24.656], [8.572, 6.896, 22.688], [7.302, 1.635, 20.601], [0.599, 6.89, 22.888], [5.58, 1.521, 19.42], [4.425, 3.446, 19.079], [7.678, 4.022, 16.224], [3.354, 8.629, 24.644], [7.313, 6.887, 24.27], [4.504, 1.773, 21.074], [9.979, 5.142, 23.175], [5.507, 4.752, 14.608], [6.966, 7.091, 18.993], [7.307, 3.391, 24.27], [3.32, 6.867, 22.696], [8.387, 6.92, 20.615], [2.808, 10.133, 20.64], [9.979, 8.637, 23.187], [3.313, 10.391, 22.699], [3.314, 3.378, 22.69], [3.352, 5.125, 24.65], [9.98, 1.639, 23.182], [0.912, 1.64, 24.712], [0.91, 5.14, 24.708], [7.31, 10.389, 24.278], [5.559, 8.686, 19.491], [7.065, 4.979, 20.361], [0.591, 3.389, 22.892], [2.064, 10.385, 24.288], [6.164, 8.635, 24.702], [0.592, 10.387, 22.904], [8.31, 3.434, 20.531], [3.133, 6.204, 16.722], [6.158, 5.138, 24.699], [1.871, 8.435, 20.489], [8.6, 5.146, 24.641], [0.275, 5.012, 19.117], [6.532, 0.204, 14.858], [6.65, 10.339, 19.026], [6.968, 7.652, 16.542], [2.062, 6.881, 24.281], [5.52, 5.259, 19.075], [9.513, 6.628, 18.952], [4.722, 1.639, 23.18], [8.784, 9.219, 18.584], [6.16, 1.644, 24.703], [9.968, 1.666, 20.814], [9.54, 8.606, 21.079], [4.73, 8.633, 23.177], [3.117, 3.463, 20.632], [5.838, 10.388, 22.894], [9.383, 3.6, 18.978], [2.063, 3.385, 24.279], [5.845, 6.884, 22.879], [4.394, 5.138, 20.978], [3.283, 4.226, 15.866], [8.429, 7.728, 17.722], [5.942, 6.686, 15.399], [5.364, 8.647, 14.782], [5.206, 1.908, 13.139], [0.03, 5.01, 17.029], [0.005, 6.097, 15.986], [6.939, 2.865, 16.719], [4.963, 0.421, 13.338], [1.426, 6.528, 15.621], [5.34, 2.86, 16.265], [2.869, 3.732, 10.455], [7.316, 1.429, 16.273], [6.751, 2.865, 18.269], [4.175, 2.729, 14.048], [1.858, 2.37, 12.212], [3.846, 6.598, 14.667], [5.157, 5.731, 17.042], [4.579, 3.767, 15.231], [0.868, 1.649, 20.1], [3.811, 8.243, 16.782], [8.185, 9.714, 14.5], [2.115, 6.012, 18.434], [4.194, 9.21, 15.66], [4.405, 6.964, 19.186], [6.614, 2.052, 13.707], [9.814, 5.562, 14.699]]}, "structure_after_r2SCAN": {"cell_angstrom": [10.5, 10.5, 30.0], "elements": "Si Si Si O Si O Si O O O O Si Si Si Si O O Si O Si Si O O Si O Si O O Si O O Si O Si O Si Si O Si Si Si O O O O O O O O Si O O O O Si O O O O O O O O O O O O O O O O O O Hf Hf O O O O O O O O O Hf O O O O O O O O Hf O O O Hf O Hf O O Hf O Hf Hf Hf O O O Hf O O Hf Hf O O Hf O O Hf Hf O O O Hf Hf O O Hf Hf O Hf O O O O Hf Hf O O Hf O O O Ti Ti O P O P P O O O O O O O O O O P P O O O P O O O", "tags": "101111000111011101011101101001101000010001110000010101001001000001010111211112112111222122212111221211221122222222112222112121111211212112121221111111111111111111111111111", "positions_angstrom": [[3.112, 6.405, 13.142], [4.583, 10.281, 6.207], [4.589, 6.202, 10.566], [0.563, 0.633, 10.639], [9.268, 9.169, 13.486], [8.394, 3.822, 10.143], [7.96, 3.932, 8.593], [3.571, 0.845, 5.449], [2.392, 4.998, 7.711], [2.785, 9.386, 14.844], [5.764, 6.951, 9.732], [8.611, 6.153, 13.556], [2.43, 1.911, 5.966], [1.971, 0.905, 11.327], [4.432, 3.286, 10.384], [3.046, 0.9, 10.075], [4.439, 0.126, 7.81], [1.793, 3.879, 11.669], [9.932, 1.533, 7.466], [9.277, 4.866, 11.004], [9.719, 10.278, 10.739], [4.346, 6.654, 12.091], [4.771, 2.489, 8.988], [1.84, 9.143, 13.516], [5.187, 4.675, 10.566], [3.667, 1.329, 8.612], [3.21, 6.386, 9.756], [2.744, 3.464, 5.538], [8.448, 7.494, 6.764], [9.11, 7.614, 13.053], [0.683, -0.029, 19.102], [3.612, 7.319, 6.494], [2.384, 4.981, 12.725], [7.721, 10.218, 6.026], [0.664, 5.128, 5.846], [2.115, 6.365, 8.543], [6.062, 6.389, 8.233], [9.076, 10.148, 12.2], [2.249, 4.91, 6.086], [8.604, 1.15, 8.319], [9.87, 1.815, 5.862], [2.27, 10.221, 12.386], [9.021, 6.316, 10.296], [9.499, 7.187, 16.267], [9.361, 3.34, 5.524], [0.924, 1.578, 5.397], [7.606, 2.42, 8.134], [9.434, 7.773, 8.042], [8.337, 8.736, 5.724], [9.919, 7.384, 9.504], [4.711, 6.505, 7.373], [4.956, 2.33, 11.655], [7.852, 10.403, 7.638], [10.081, 8.775, 10.273], [9.651, 4.77, 6.268], [9.295, 4.494, 7.841], [0.763, 6.542, 9.321], [6.132, 10.405, 5.68], [3.072, 6.178, 5.438], [7.138, 6.328, 14.137], [4.128, 8.732, 5.908], [7.008, 7.414, 7.458], [8.808, 6.131, 5.934], [6.715, 4.896, 8.222], [2.352, 7.602, 7.504], [0.31, 9.367, 13.987], [8.712, 0.802, 5.282], [2.065, 7.642, 12.959], [2.51, 1.845, 7.593], [8.734, 0.668, 9.835], [8.568, 5.021, 12.421], [0.323, 4.354, 11.163], [8.12, 1.239, 24.393], [2.467, 6.379, 20.262], [7.807, 9.757, 20.187], [4.73, -0.108, 16.111], [3.728, 10.029, 18.975], [8.09, 2.99, 22.438], [1.353, 4.672, 20.531], [6.544, 8.285, 20.656], [0.435, 8.225, 24.466], [3.902, 8.211, 20.805], [9.191, 4.755, 20.803], [0.901, 2.552, 19.12], [4.244, 4.727, 22.923], [8.123, 8.232, 24.402], [8.087, 9.978, 22.446], [1.501, 1.218, 20.981], [5.364, 2.981, 22.626], [2.874, 1.232, 24.405], [8.093, 6.489, 22.437], [6.842, 1.263, 20.351], [0.12, 6.484, 22.637], [5.132, 1.16, 19.172], [3.982, 3.052, 18.83], [7.454, 3.919, 16.202], [2.876, 8.222, 24.393], [6.834, 6.48, 24.019], [4.056, 1.378, 20.814], [9.5, 4.736, 22.924], [5.303, 4.581, 14.414], [6.569, 6.702, 18.783], [6.828, 2.985, 24.019], [2.841, 6.461, 22.445], [7.932, 6.534, 20.389], [2.352, 9.728, 20.383], [9.5, 8.23, 22.936], [2.834, 9.984, 22.448], [2.835, 2.972, 22.439], [2.874, 4.718, 24.399], [9.5, 1.233, 22.931], [0.433, 1.233, 24.461], [0.43, 4.733, 24.457], [6.831, 9.982, 24.027], [5.12, 8.303, 19.18], [6.654, 4.628, 20.236], [0.112, 2.983, 22.64], [1.585, 9.979, 24.036], [5.684, 8.228, 24.45], [0.113, 9.98, 22.653], [7.891, 3.047, 20.246], [2.989, 6.056, 16.752], [5.679, 4.732, 24.448], [1.42, 8.032, 20.223], [8.12, 4.74, 24.39], [-0.128, 4.648, 18.914], [6.423, 0.088, 14.82], [6.2, 9.971, 18.771], [6.688, 7.466, 16.407], [1.583, 6.475, 24.03], [5.194, 4.832, 18.89], [9.126, 6.28, 18.766], [4.243, 1.232, 22.928], [8.416, 8.926, 18.402], [5.681, 1.238, 24.452], [9.523, 1.286, 20.532], [9.072, 8.223, 20.855], [4.252, 8.226, 22.926], [2.664, 3.074, 20.378], [5.359, 9.982, 22.642], [8.996, 3.244, 18.706], [1.584, 2.979, 24.027], [5.366, 6.477, 22.628], [3.968, 4.76, 20.709], [3.08, 4.092, 15.717], [8.132, 7.431, 17.552], [5.73, 6.457, 15.245], [5.234, 8.557, 14.675], [5.145, 1.791, 13.085], [-0.24, 4.804, 16.829], [-0.147, 5.968, 15.879], [6.707, 2.757, 16.669], [4.939, 0.294, 13.216], [1.29, 6.438, 15.659], [5.147, 2.726, 16.142], [2.862, 3.699, 10.438], [7.127, 1.317, 16.305], [6.385, 2.785, 18.221], [4.027, 2.535, 13.956], [1.808, 2.313, 12.159], [3.722, 6.5, 14.648], [4.993, 5.445, 16.859], [4.376, 3.627, 15.102], [0.434, 1.258, 19.842], [3.785, 8.107, 16.752], [8.101, 9.644, 14.498], [1.754, 5.643, 18.298], [4.105, 9.085, 15.606], [3.959, 6.548, 18.816], [6.516, 1.962, 13.728], [9.78, 5.508, 14.51]]}, "notes_on_the_results": {"note": "This is one small cell. Its step scatters from cell to cell by 0.6 to 1.2 V, depending on the layer, so only the mean of many is a prediction. A state's shares are as the DFT code divides it among the atoms, and another division would give other shares. In 32 of the 112 cells in the mean, cutting 3 bonds or fewer would part the two films. The other 80 have a mean shift of −0.44 ± 0.11 V."}, "run_times": ["melt and quench of 2 cells with the learned potential PET-MAD, 64 runs (171 atoms): 2,286 to 6,537 s each on 4 vCPUs (AMD EPYC, Intel Xeon).", "r²SCAN relaxation, 127 runs (171 atoms): 95 to 1,172 s each on 16 vCPUs (AMD EPYC, Intel Xeon).", "HSE06 single point, 3 runs (171 atoms): 509 to 821 s each on 16 vCPUs (AMD EPYC, Intel Xeon)."]}